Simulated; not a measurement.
{"case": "La in place of Ge or Si at the interface of SiO₂ on Si₀.₅Ge₀.₅(001)", "method": "The results below are calculated by density functional theory, and not measured. Each follows the name of its functional. The learned potential PET-MAD relaxed 341 starting structures. From its lowest, undistorted sites, forms found in other regions and displacements of the best, r²SCAN in our DFT code (PAW, 500 eV, Gaussian smearing of 0.1 eV) relaxed 30 to 0.02 eV/Å on a shifted 3×3 k-mesh, and gave the listed sites' values on 5×5. The slab has a dipole correction. Its two ends are held, at the distance that PET-MAD's relaxation or else the clean cell gave, unless r²SCAN's stress across it was over 0.3 GPa and so reset that. HSE06, also in our DFT code, ran on the whole cell at r²SCAN's structures. Its value is its difference from r²SCAN on 3×3, added to r²SCAN's. Taking that on 2×2 instead moves the energies and shifts that are given by up to 0.03 eV. For the lower density, only each region's lowest site, and any undistorted rival of a distorted one, were relaxed again by r²SCAN in a wider cell, with spin where they had it and values on 3×3. The meshes leave a change of under about 0.03 eV between the densities unresolved. A site has spin only where a moment is given. Nothing has spin–orbit coupling.", "check_against_measurements": "This method failed its check against measurements: at Si/SiO₂, r²SCAN missed six segregation energies from silicon's interior by 0.46 eV (root mean square), binding all five donors and acceptors 0.4 to 0.5 eV too weakly, and HSE06 did no better. Four energies that involve the oxide's interior put the dopant 2.5 to 4.6 eV too high there, and five potential steps missed measured changes in the band offset, mostly at unknown densities of dopant, by 1.06 eV, against 0.64 eV for guessing no change. No measurement tested the offsets themselves, which site is lowest, or any interface but SiO₂ on Si and on SiC.", "numerical_checks": "In 13 cases at insulators, r²SCAN single points in VASP came within 0.06 eV of our DFT code's for one segregation energy each and any shift, and a finer k-mesh moved those by up to 0.03 eV. A longer search found one lower site for that energy, of N by 0.18 eV, and a form of Se in Si that only a dense sheet can take.", "limits": "This is one ordered interface at 0 K, with one dopant atom in each cell. It has no steps, dislocations, vacancies, clusters or second phases, which can dominate a real sample, and nothing tests whether so much of the dopant would dissolve.", "interface": "Calculated figures here are r²SCAN's, unless another method is named. The slab has 30 Å of Si₀.₅Ge₀.₅(001), at r²SCAN's lattice constant (a = 5.549 Å), under 16 Å of SiO₂. The Si₀.₅Ge₀.₅ is an ordered stand-in for the random alloy, in which every atom has two Ge and two Si neighbours. Its top plane was made of pure Si, so that no Ge bonds to O. The oxide is one small network of SiO₄ tetrahedra, of about 2.2 g/cm³ on average, which stands in for the glass but repeats with the cell. The middle of its widest cage is about 3.0 Å from the nearest atom. No bond dangles, and hydrogen closes both outer faces. The cell has four Si atoms that bond both to O and to the semiconductor, with which they are counted. They lie in one plane, and each has two O neighbours. Two O atoms each bridge two of them. It is from 144 networks that were annealed by switching bonds under a model of springs. Of the denser ones, the learned potential PET-MAD picked and annealed four of low energy, and r²SCAN's energies chose among those. A real interface has many local structures, and this is only one. It was relaxed in r²SCAN with its top free, and its outer atoms at both ends are held from then on. Two dozen coolings of 3 ps with PET-MAD, which began at 700 to 1900 K, all returned to it.", "definitions": "The segregation energy is that of the cell with La on the lowest site found at the interface, less that with it on the lowest found in one side's interior, both in place of Ge or Si. It is negative where the dopant prefers the interface, which reaches from about 3.9 Å under the boundary to 3.4 Å over it. The boundary is the height at which Si₀.₅Ge₀.₅, below, meets SiO₂. The energies in sites count from that lowest site at the interface. Every cell is neutral and has one dopant, so in an interior too the dopants form a sheet. Its carriers can pass to the other side, 1 to 2 nm away, so that reference isn't a bulk crystal's at a set Fermi level. The shift, or potential step, is the rise that the dopant gives to the bands of SiO₂ against those of Si₀.₅Ge₀.₅, from the electrostatic potential at each side's deep atoms. La was also tried in place of O or as an interstitial, with DFT only where the potential put that near the lowest. Sites that replace different atoms are compared at the chemical potentials that the crystals Si, Ge and SiO₂ set, which is the oxygen-poor limit, with silica or germania in the quartz form.", "warnings": ["Some of these results are doubtful; see the notes after them."], "dopant_density_in_1e14_per_cm2": 1.62, "segregation_energy_eV": {"from the interior of Si₀.₅Ge₀.₅": {"r2SCAN": null, "HSE06": null}, "from the interior of SiO₂": {"r2SCAN": null, "HSE06": null}}, "potential_step_eV": {"r2SCAN": -0.7, "HSE06": -0.77}, "lowest_site_at_the_interface": {"relaxed_in": "r2SCAN", "place": "the first atomic layer of Si₀.₅Ge₀.₅", "sort": "in place of Si", "height_over_the_boundary_A": 0.6, "neighbours": "4 O at 2.16 to 3.10 Å, 1 Si at 3.14 Å and 1 Ge at 3.18 Å", "replaces_atom": 3, "moved_off_that_site_A": 1.1, "largest_move_of_another_atom_A": 1.3}, "partition_energy_eV": {"inside SiO₂ less inside Si₀.₅Ge₀.₅": {"r2SCAN": null, "HSE06": null}}, "at_a_lower_density_in_r2SCAN": {"dopant_density_in_1e14_per_cm2": 0.81, "segregation_energy_eV": {"from the interior of Si₀.₅Ge₀.₅": -3.37, "from the interior of SiO₂": null}, "potential_step_eV": -0.38, "neighbours_at_the_interface": "3 O at 2.17 to 2.62 Å, 1 Si at 3.14 Å and 1 Ge at 3.14 Å"}, "sites": [{"relaxed_in": "r2SCAN", "place": "the interior of Si₀.₅Ge₀.₅", "sort": "in place of Si", "height_over_the_boundary_A": -13.8, "neighbours": "3 Si at 2.87 to 3.22 Å and 5 Ge at 2.94 to 3.60 Å", "replaces_atom": 37, "moved_off_that_site_A": 1.0, "an_atom_beside_it_bonds_to_one_beside_its_copy_in_the_next_cell": true, "largest_move_of_another_atom_A": 1.1, "counts_as_the_interface": false, "energy_eV": {"r2SCAN": 2.73, "HSE06": 2.61}, "raises_the_upper_ends_levels_against_the_lowers_by_eV": {"r2SCAN": 0.44}}, {"relaxed_in": "r2SCAN", "place": "the sixth atomic layer of Si₀.₅Ge₀.₅", "sort": "in place of Si", "height_over_the_boundary_A": -6.5, "neighbours": "4 Si at 2.86 to 3.58 Å and 5 Ge at 2.94 to 3.62 Å", "replaces_atom": 21, "moved_off_that_site_A": 1.0, "an_atom_beside_it_bonds_to_one_beside_its_copy_in_the_next_cell": true, "largest_move_of_another_atom_A": 1.1, "counts_as_the_interface": false, "energy_eV": {"r2SCAN": 2.75}, "raises_the_upper_ends_levels_against_the_lowers_by_eV": {"r2SCAN": -0.62}}, {"relaxed_in": "r2SCAN", "place": "the third atomic layer of Si₀.₅Ge₀.₅", "sort": "in place of Si", "height_over_the_boundary_A": -4.2, "neighbours": "4 Si at 2.91 to 3.52 Å and 6 Ge at 2.96 to 3.68 Å", "replaces_atom": 10, "moved_off_that_site_A": 1.1, "an_atom_beside_it_bonds_to_one_beside_its_copy_in_the_next_cell": true, "largest_move_of_another_atom_A": 1.1, "counts_as_the_interface": true, "energy_eV": {"r2SCAN": 2.78}, "potential_step_eV": {"r2SCAN": null}}, {"relaxed_in": "r2SCAN", "place": "the second atomic layer of Si₀.₅Ge₀.₅", "sort": "in place of Ge", "height_over_the_boundary_A": -2.6, "neighbours": "2 Ge at 2.87 to 3.24 Å and 6 Si at 2.91 to 3.41 Å", "replaces_atom": 6, "moved_off_that_site_A": 0.9, "an_atom_beside_it_bonds_to_one_beside_its_copy_in_the_next_cell": true, "largest_move_of_another_atom_A": 1.3, "counts_as_the_interface": true, "energy_eV": {"r2SCAN": 3.2}, "potential_step_eV": {"r2SCAN": null}}, {"relaxed_in": "r2SCAN", "place": "the second atomic layer of Si₀.₅Ge₀.₅", "sort": "in place of Si", "height_over_the_boundary_A": -2.4, "neighbours": "4 Ge at 2.91 to 3.45 Å and 4 Si at 2.93 to 3.36 Å", "replaces_atom": 5, "moved_off_that_site_A": 0.9, "an_atom_beside_it_bonds_to_one_beside_its_copy_in_the_next_cell": true, "largest_move_of_another_atom_A": 1.2, "counts_as_the_interface": true, "energy_eV": {"r2SCAN": 3.06}, "potential_step_eV": {"r2SCAN": null}}, {"relaxed_in": "r2SCAN", "place": "the first atomic layer of Si₀.₅Ge₀.₅", "sort": "in place of Si", "height_over_the_boundary_A": 0.6, "neighbours": "4 O at 2.16 to 3.10 Å, 1 Si at 3.14 Å and 1 Ge at 3.18 Å", "replaces_atom": 3, "moved_off_that_site_A": 1.1, "largest_move_of_another_atom_A": 1.3, "counts_as_the_interface": true, "energy_eV": {"r2SCAN": 0.0, "HSE06": 0.0}, "potential_step_eV": {"r2SCAN": -0.7, "HSE06": -0.77}}, {"relaxed_in": "r2SCAN", "place": "the interior of SiO₂", "sort": "in place of Si", "height_over_the_boundary_A": 6.2, "neighbours": "6 O at 2.18 to 3.08 Å", "replaces_atom": 99, "moved_off_that_site_A": 1.0, "largest_move_of_another_atom_A": 1.1, "moment_muB": {"r2SCAN": 0.6}, "counts_as_the_interface": false, "energy_eV": {"r2SCAN": 3.27}, "raises_the_upper_ends_levels_against_the_lowers_by_eV": {"r2SCAN": 2.11}}, {"relaxed_in": "r2SCAN", "place": "the interior of SiO₂", "sort": "in place of Si", "height_over_the_boundary_A": 8.0, "neighbours": "6 O at 2.27 to 2.94 Å", "replaces_atom": 108, "moved_off_that_site_A": 0.9, "largest_move_of_another_atom_A": 1.5, "moment_muB": {"r2SCAN": 0.6}, "counts_as_the_interface": false, "energy_eV": {"r2SCAN": 3.25}, "raises_the_upper_ends_levels_against_the_lowers_by_eV": {"r2SCAN": 2.57}}], "change_in_an_electrons_potential_energy": {"about": "In r²SCAN, with the dopant on that lowest site: the median over the other atoms in slices of 4 Å, against the deep atoms of Si₀.₅Ge₀.₅.", "height_over_the_boundary_A": [-29, -25, -22, -18, -14, -10, -6, -2, 2, 6, 10, 14], "eV": [-0.01, -0.01, 0.0, 0.01, 0.03, 0.07, 0.14, 0.21, -0.34, -0.71, -0.7, -0.7]}, "why_null": ["For r²SCAN's segregation energy from Si₀.₅Ge₀.₅, HSE06's segregation energy from Si₀.₅Ge₀.₅ and a shift in sites: a site's form may exist only in a dense sheet, and no wider cell bore it out.", "For r²SCAN's segregation energy from SiO₂, HSE06's segregation energy from SiO₂, r²SCAN's partition energy, HSE06's partition energy and the lower density's energy from SiO₂: inside SiO₂ the dopant trades charge with Si₀.₅Ge₀.₅, so that its energy there is largely that of charging the slab, and depends on its depth."], "structures": {"about": "Cartesian positions in Å, both relaxed in r²SCAN. The doped one has the lowest site at the interface, and began from PET-MAD's relaxed structure. Atoms count from 1.", "cell": [[7.8476, 0.0, 0.0], [0.0, 7.8476, 0.0], [0.0, 0.0, 60.2923]], "boundary_z": 37.01, "held_atoms": [81, 82, 83, 84, 85, 86, 87, 88, 89, 90, 91, 92, 93, 94, 95, 96, 100, 104, 105, 116, 118, 119, 120, 121, 128, 129, 136, 147, 151, 164], "clean": ["Si 3.935 1.485 36.465", "Si 3.934 6.178 36.492", "Si 0.022 1.631 36.516", "Si 7.799 6.354 36.513", "Si 5.907 1.876 35.210", "Ge 5.880 5.977 35.155", "Ge 1.969 1.931 35.192", "Si 1.937 5.871 35.258", "Ge 5.925 3.896 33.881", "Si 5.856 0.029 33.719", "Ge 1.991 7.792 33.775", "Si 1.926 3.933 33.876", "Ge 3.903 3.900 32.489", "Si 3.929 0.024 32.372", "Ge 7.838 7.802 32.385", "Si 0.021 3.930 32.461", "Si 3.930 1.968 31.041", "Ge 3.905 5.878 31.046", "Ge 7.832 1.985 31.045", "Si 0.022 5.831 31.035", "Si 5.863 1.946 29.663", "Ge 5.907 5.883 29.653", "Ge 1.979 1.999 29.646", "Si 1.946 5.841 29.654", "Ge 5.908 3.891 28.256", "Si 5.863 0.013 28.283", "Ge 1.985 7.820 28.283", "Si 1.940 3.941 28.245", "Ge 3.904 3.894 26.869", "Si 3.944 0.013 26.889", "Ge 7.826 7.821 26.893", "Si 0.017 3.939 26.867", "Si 3.944 1.930 25.491", "Ge 3.903 5.905 25.492", "Ge 7.826 1.972 25.492", "Si 0.017 5.866 25.491", "Si 5.866 1.933 24.104", "Ge 5.906 5.907 24.102", "Ge 1.983 1.974 24.104", "Si 1.941 5.864 24.106", "Ge 5.907 3.897 22.720", "Si 5.865 0.016 22.711", "Ge 1.983 7.820 22.713", "Si 1.941 3.939 22.720", "Ge 3.901 3.898 21.332", "Si 3.943 0.016 21.325", "Ge 7.826 7.822 21.326", "Si 0.019 3.939 21.331", "Si 3.942 1.939 19.941", "Ge 3.902 5.902 19.941", "Ge 7.826 1.980 19.941", "Si 0.019 5.861 19.941", "Si 5.865 1.939 18.554", "Ge 5.906 5.903 18.552", "Ge 1.982 1.981 18.552", "Si 1.941 5.862 18.554", "Ge 5.907 3.898 17.164", "Si 5.864 0.017 17.167", "Ge 1.983 7.822 17.166", "Si 1.940 3.941 17.165", "Ge 3.901 3.900 15.779", "Si 3.943 0.017 15.777", "Ge 7.824 7.824 15.780", "Si 0.019 3.941 15.776", "Si 3.941 1.941 14.391", "Ge 3.903 5.904 14.390", "Ge 7.827 1.979 14.390", "Si 0.017 5.865 14.391", "Si 5.864 1.942 13.008", "Ge 5.907 5.904 12.999", "Ge 1.983 1.980 12.999", "Si 1.940 5.866 13.008", "Ge 5.915 3.896 11.613", "Si 5.855 0.023 11.621", "Ge 1.991 7.820 11.613", "Si 1.932 3.947 11.621", "Ge 3.897 3.902 10.248", "Si 3.947 0.019 10.216", "Ge 7.821 7.825 10.248", "Si 0.023 3.943 10.216", "Si 3.924 1.962 8.850", "Ge 3.924 5.886 8.850", "Ge 0.000 1.962 8.850", "Si 0.000 5.886 8.850", "Si 5.886 1.962 7.463", "Ge 5.886 5.886 7.463", "Ge 1.962 1.962 7.463", "Si 1.962 5.886 7.463", "H 5.886 0.808 6.528", "H 5.886 3.116 6.528", "H 5.886 4.697 6.500", "H 5.886 7.075 6.500", "H 1.962 3.151 6.500", "H 1.962 0.773 6.500", "H 1.962 7.040 6.528", "H 1.962 4.732 6.528", "Si 3.317 4.917 39.231", "Si 2.543 6.625 47.849", "Si 4.702 6.402 43.521", "Si 1.276 5.886 52.466", "Si 2.407 2.810 44.075", "Si 6.101 1.882 45.882", "Si 5.127 5.834 49.516", "Si 1.563 0.877 51.573", "Si 4.183 4.765 52.261", "Si 7.362 7.456 44.523", "Si 4.293 2.177 39.441", "Si 2.154 5.763 45.045", "Si 3.389 7.517 41.107", "Si 3.296 1.524 46.653", "Si 0.172 6.763 49.862", "Si 5.273 3.320 43.318", "Si 0.854 0.900 42.207", "Si 5.178 2.858 48.457", "Si 0.302 4.100 38.575", "Si 4.535 1.782 51.199", "Si 6.879 2.539 40.665", "H 0.487 5.499 53.637", "H 5.272 0.819 52.019", "H 4.815 5.151 53.525", "H 0.978 2.011 52.295", "O 3.849 2.551 43.381", "O 1.325 2.146 43.108", "O 6.036 3.032 44.728", "O 1.849 4.416 38.824", "O 2.557 5.582 46.606", "O 3.882 6.501 48.743", "O 3.007 1.284 50.965", "O 4.755 5.722 51.084", "O 6.176 2.803 42.092", "O 2.504 0.290 47.296", "O 5.855 1.844 39.630", "O 2.329 2.160 45.544", "O 5.380 4.380 48.894", "O 4.597 7.319 42.179", "O 0.367 5.742 51.118", "O 0.260 1.508 40.841", "O 7.404 3.920 40.001", "O 7.552 0.121 43.010", "O 7.289 0.845 45.562", "O 0.726 6.501 44.964", "O 0.561 0.410 50.374", "O 3.892 2.276 37.886", "O 5.930 6.730 44.507", "O 3.322 6.622 44.335", "O 2.057 4.368 44.255", "O 1.745 7.447 52.578", "O 3.289 6.204 40.185", "O 1.200 6.335 48.694", "O 6.322 2.523 47.353", "O 2.573 4.925 52.368", "O 7.542 5.377 37.798", "O 0.031 0.067 37.059", "O 2.003 7.670 41.910", "O 5.282 1.914 49.764", "O 6.485 6.703 49.354", "O 0.110 2.722 37.735", "O 4.013 3.675 40.016", "O 3.507 1.010 40.217", "O 4.687 1.076 45.939", "O 4.097 5.304 37.863", "O 3.887 7.760 36.923", "O 4.933 4.870 43.086", "O 4.521 3.218 51.947", "O 3.714 2.624 47.778"], "doped": ["Si 3.929 1.501 36.317", "Si 3.910 6.174 36.338", "La -0.193 1.525 37.589", "Si 7.817 5.859 36.533", "Si 5.902 1.819 35.000", "Ge 5.894 5.820 35.090", "Ge 1.823 1.897 35.160", "Si 1.915 5.741 35.142", "Ge 5.869 3.814 33.703", "Si 5.854 -0.095 33.652", "Ge 1.948 7.742 33.750", "Si 1.933 3.823 33.749", "Ge 3.865 3.814 32.309", "Si 3.898 -0.094 32.310", "Ge 7.830 7.723 32.294", "Si 0.011 3.864 32.338", "Si 3.917 1.844 30.942", "Ge 3.863 5.811 30.914", "Ge 7.813 1.904 30.944", "Si 0.008 5.765 30.921", "Si 5.847 1.859 29.555", "Ge 5.885 5.820 29.545", "Ge 1.962 1.906 29.541", "Si 1.916 5.775 29.519", "Ge 5.887 3.817 28.158", "Si 5.848 -0.060 28.163", "Ge 1.960 7.749 28.153", "Si 1.922 3.857 28.140", "Ge 3.887 3.827 26.763", "Si 3.926 -0.051 26.771", "Ge 7.804 7.756 26.767", "Si -0.004 3.867 26.763", "Si 3.928 1.870 25.377", "Ge 3.887 5.839 25.382", "Ge 7.805 1.911 25.374", "Si 0.000 5.796 25.380", "Si 5.847 1.878 23.987", "Ge 5.890 5.847 23.991", "Ge 1.966 1.921 23.991", "Si 1.925 5.804 23.995", "Ge 5.892 3.844 22.602", "Si 5.850 -0.040 22.600", "Ge 1.968 7.766 22.604", "Si 1.927 3.886 22.605", "Ge 3.887 3.852 21.216", "Si 3.928 -0.032 21.214", "Ge 7.812 7.775 21.215", "Si 0.006 3.894 21.216", "Si 3.930 1.895 19.827", "Ge 3.889 5.859 19.826", "Ge 7.814 1.936 19.827", "Si 0.007 5.818 19.826", "Si 5.854 1.903 18.440", "Ge 5.895 5.868 18.438", "Ge 1.971 1.944 18.438", "Si 1.929 5.826 18.439", "Ge 5.898 3.865 17.050", "Si 5.855 -0.015 17.051", "Ge 1.974 7.789 17.050", "Si 1.931 3.908 17.050", "Ge 3.892 3.875 15.664", "Si 3.935 -0.008 15.661", "Ge 7.816 7.799 15.664", "Si 0.011 3.915 15.661", "Si 3.934 1.919 14.276", "Ge 3.897 5.880 14.274", "Ge 7.821 1.957 14.274", "Si 0.011 5.843 14.276", "Si 5.858 1.927 12.892", "Ge 5.901 5.889 12.883", "Ge 1.978 1.965 12.883", "Si 1.935 5.851 12.892", "Ge 5.912 3.883 11.496", "Si 5.852 0.011 11.504", "Ge 1.988 7.807 11.497", "Si 1.928 3.935 11.504", "Ge 3.894 3.899 10.131", "Si 3.945 0.017 10.099", "Ge 7.818 7.823 10.132", "Si 0.021 3.941 10.099", "Si 3.924 1.962 8.733", "Ge 3.924 5.886 8.733", "Ge 0.000 1.962 8.733", "Si 0.000 5.886 8.733", "Si 5.886 1.962 7.346", "Ge 5.886 5.886 7.346", "Ge 1.962 1.962 7.346", "Si 1.962 5.886 7.346", "H 5.886 0.808 6.411", "H 5.886 3.116 6.411", "H 5.886 4.697 6.383", "H 5.886 7.075 6.383", "H 1.962 3.151 6.383", "H 1.962 0.773 6.383", "H 1.962 7.040 6.411", "H 1.962 4.732 6.411", "Si 3.447 5.328 39.251", "Si 2.561 6.643 47.857", "Si 4.669 6.562 43.618", "Si 1.276 5.886 52.466", "Si 2.319 2.887 44.078", "Si 6.062 1.994 45.831", "Si 5.123 5.846 49.517", "Si 1.563 0.877 51.573", "Si 4.183 4.765 52.261", "Si 7.382 7.502 44.560", "Si 4.368 2.474 39.333", "Si 2.106 5.803 45.115", "Si 3.623 7.807 41.128", "Si 3.271 1.554 46.616", "Si 0.176 6.767 49.864", "Si 5.185 3.503 43.342", "Si 0.872 0.904 42.165", "Si 5.149 2.866 48.449", "Si 0.736 4.254 38.971", "Si 4.535 1.782 51.199", "Si 6.934 2.811 40.779", "H 0.487 5.499 53.637", "H 5.272 0.819 52.019", "H 4.815 5.151 53.525", "H 0.978 2.011 52.295", "O 3.773 2.724 43.393", "O 1.289 2.168 43.084", "O 5.952 3.212 44.750", "O 1.837 5.406 39.209", "O 2.596 5.561 46.645", "O 3.893 6.560 48.763", "O 3.007 1.284 50.965", "O 4.755 5.722 51.084", "O 6.071 2.956 42.118", "O 2.516 0.286 47.242", "O 6.015 2.393 39.480", "O 2.276 2.207 45.538", "O 5.333 4.392 48.881", "O 4.622 7.632 42.401", "O 0.367 5.742 51.118", "O 0.055 1.517 40.913", "O 7.676 4.177 40.351", "O 7.736 -0.036 43.020", "O 7.272 1.014 45.430", "O 0.689 6.570 45.177", "O 0.553 0.415 50.380", "O 4.101 2.267 37.774", "O 5.930 6.807 44.592", "O 3.251 6.691 44.392", "O 1.920 4.435 44.286", "O 1.745 7.447 52.578", "O 3.931 6.554 40.170", "O 1.215 6.362 48.698", "O 6.290 2.549 47.337", "O 2.573 4.925 52.368", "O 7.666 4.623 37.655", "O 0.039 -0.616 37.376", "O 2.095 7.840 41.658", "O 5.273 1.925 49.759", "O 6.493 6.694 49.350", "O 1.309 2.793 38.688", "O 3.925 3.917 39.900", "O 3.841 1.328 40.322", "O 4.659 1.162 45.861", "O 4.070 5.394 37.774", "O 3.889 7.767 36.762", "O 4.868 5.054 43.079", "O 4.521 3.218 51.947", "O 3.687 2.618 47.774"]}, "notes_on_the_results": {"warnings": ["The doped cell has a partly filled band. So its step includes the band bending in Si₀.₅Ge₀.₅ by any carriers that balance the dopant's charge, and isn't a change in the band offset.", "On one or more of the main sites, an atom beside La bonds to one beside its copy in the next cell. A lone dopant may not be able to take that form, so any values at the lower density are the better guide."]}, "run_times": ["r²SCAN relaxation in our DFT code, 48 runs (165 to 330 atoms): 161 to 2,287 s each on 16 vCPUs (AMD EPYC, Intel Xeon).", "search of the dopant's sites with the learned potential PET-MAD (165 atoms): 1,314 s on 16 vCPUs (AMD EPYC).", "r²SCAN single point in our DFT code, 21 runs (2 to 165 atoms): 6 to 358 s each on 16 vCPUs (AMD EPYC).", "run in our DFT code that needed a larger machine, 5 runs (165 to 166 atoms): 1,226 to 4,285 s each on 16 vCPUs (AMD EPYC).", "r²SCAN relaxation in our DFT code, 7 runs (165 to 330 atoms): 493 to 2,395 s each on 32 vCPUs (AMD EPYC).", "r²SCAN single point in our DFT code, 6 runs (165 to 330 atoms): 165 to 845 s each on 32 vCPUs (AMD EPYC).", "HSE06 single point in our DFT code, 3 runs (165 atoms): 211 to 287 s each on 32 vCPUs (AMD EPYC).", "HSE06 single point in our DFT code, 3 runs (165 atoms): 192 to 213 s each on 16 vCPUs (AMD EPYC).", "r²SCAN band edges of a bulk crystal in our DFT code, 2 runs (8 atoms): 5 to 12 s each on 16 vCPUs (AMD EPYC).", "HSE06 band edges of a bulk crystal in our DFT code (8 atoms): 25 s on 16 vCPUs (AMD EPYC)."]}